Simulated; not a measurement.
{"material": "CaGe₂ on 6H-SiC(000-1)", "family": "contacts to silicon carbide", "design": {"semiconductor": "6H-SiC", "face": "(000-1)", "contact": "CaGe2"}, "name": "CaGe₂ on 6H-SiC(000-1)", "semiconductor": "6H-SiC", "semiconductor_face": "(000-1)", "contact": "CaGe2", "contact_structure": "CaSi₂ type", "contact_space_group": "R-3m", "spin": "none, so any magnetic order is left out", "terminating_element": null, "segregated_element": null, "method": "Periodic cells of alternating semiconductor and contact, each with two interfaces and its own orientation of the contact, which takes the strain. The learned potential PET-MAD chose each cell's endings and arrangement. Our DFT code then relaxed all but the semiconductor's middle in r²SCAN (PAW, 480 eV). A barrier joins r²SCAN's Fermi level to the bulk's HSE06 band edges through the electrostatic potential in that middle, with spin–orbit coupling in the valence edge. It is the named face's, and the interface energy is the mean of that face's and the opposite one's. The interface energy is against the bulk semiconductor and the strained contact, whose strain energy is the learned potential's, at the chemical potentials given, which are in the middle of any range that is left free, and against the pure element for any added atoms. That with no reservoir has each cell at the potentials that favour it least, of those that the two crystals allow. A relaxation has settled once its forces are under 0.12 eV/Å and the next step promises under 0.03 eV, or once they are under 0.35 eV/Å and two steps have gained under 0.03 eV.", "check_against_measurements": {"summary": "This method failed its comparison with measurements on such contacts. Against 8 published barriers of cleanly laid or reacted contacts on bare 6H-SiC, it was 0.39 eV off (root mean square), and 0.18 eV too high on average. Seven more, on oxygen-covered 3C-SiC, were 0.71 eV too low. Over all 15, the difference between two contacts was 0.51 eV off, which is worse than the 0.41 eV of predicting none, and had the right sign in only 12 of 23 pairs that differ by 0.2 eV or more. Most compounds, and interface energies, are unchecked. The calculated gaps are 0.11 to 0.14 eV under the measured ones in Hara's thesis (Kyoto University). So these values are this method's, and aren't known to be a real contact's.", "properties": {}}, "notes": ["with one cell, the barrier is that of the arrangement found, and another search could give a different one", "on this polar face the barrier is rough, as the potential's slope in the semiconductor's middle is followed in a straight line to the face", "every interface is clean and at 0 K; the search lets the outer 3 to 4 Å of each crystal mix, which for a reactive metal can take up most or all of the contact, as that may be only 11 Å thick", "the search is short and can miss the lowest arrangement, and the barriers have no image lowering or band bending", "the k-mesh is shifted to leave out the zone's centre, so states at a band's very edge aren't sampled; a negative barrier means that the Fermi level lies in the band, and its size is rough", "VASP supplied the band edges' small steps from the k-mesh to the true extrema, and the spin–orbit shift", "the search could add or remove outer atoms, so the element that meets the contact needn't be the one that usually ends this face"], "caution": "Some of these results are doubtful; see the notes after them.", "electron_barrier_eV": 2.7, "hole_barrier_eV": 0.21, "hse06_band_gap_eV": 2.91, "interface_energy_J_per_m2": 1.47, "interface_energy_with_no_reservoir_J_per_m2": 1.64, "values_are": "means over the cells", "cells_without_a_result": 0, "barrier_standard_error_eV": 0.27, "barrier_standard_error_is": "from the 0.27 eV by which such a contact's cells usually scatter", "chemical_potentials_against_the_elements_eV": {"Si": -0.36, "C": -0.36, "Ca": -0.83, "Ge": -0.42}, "cells": [{"contact_face": "(0001)", "contact_strains_percent": [1.8, 1.8], "area_angstrom2": 57.4, "formula": "C63Ca17Ge31Si63", "electron_barrier_eV": 2.7, "hole_barrier_eV": 0.21, "interface_energy_J_per_m2": 1.47, "rough_electron_barrier_at_the_opposite_face_eV": 0.69, "k_mesh": [4, 4, 1], "largest_force_eV_per_angstrom": 0.096, "relaxation_settled": true, "thickest_mixed_layer_angstrom": 0.0, "contact_atoms": 48, "contact_atoms_over_3.6_angstrom_from_the_semiconductors": 37, "structure_from_the_learned_potential": {"lattice_angstrom": [[6.153, 5.329, 0.0], [-7.692, 2.664, 0.0], [-0.002, 2.646, 42.617]], "species": ["Ca", "Ca", "Ca", "Ca", "Ge", "Ge", "Ge", "Ge", "Ge", "Ge", "Ge", "Si", "Si", "Si", "Si", "Si", "Si", "Si", "C", "C", "C", "C", "C", "C", "C", "Si", "Si", "Si", "Si", "Si", "Si", "Si", "C", "C", "C", "C", "C", "C", "C", "Si", "Si", "Si", "Si", "Si", "Si", "Si", "C", "C", "C", "C", "C", "C", "C", "Si", "Si", "Si", "Si", "Si", "Si", "Si", "C", "C", "C", "C", "C", "C", "C", "Si", "Si", "Si", "Si", "Si", "Si", "Si", "C", "C", "C", "C", "C", "C", "C", "Si", "Si", "Si", "Si", "Si", "Si", "Si", "C", "C", "C", "C", "C", "C", "C", "Si", "Si", "Si", "Si", "Si", "Si", "Si", "C", "C", "C", "C", "C", "C", "C", "Si", "Si", "Si", "Si", "Si", "Si", "Si", "C", "C", "C", "C", "C", "C", "C", "Si", "Si", "Si", "Si", "Si", "Si", "Si", "C", "C", "C", "C", "C", "C", "C", "Ca", "Ca", "Ca", "Ca", "Ca", "Ge", "Ge", "Ge", "Ge", "Ge", "Ge", "Ge", "Ge", "Ca", "Ca", "Ca", "Ca", "Ge", "Ge", "Ge", "Ge", "Ge", "Ge", "Ge", "Ge", "Ca", "Ca", "Ca", "Ca", "Ge", "Ge", "Ge", "Ge", "Ge", "Ge", "Ge", "Ge"], "cartesian_positions_angstrom": [[2.417, 5.702, -15.154], [-0.888, 3.05, -15.155], [-1.53, 7.242, -15.155], [-4.618, 4.444, -14.753], [-0.001, 5.328, -13.659], [-3.043, 2.185, -12.88], [0.34, 1.544, -12.882], [4.249, 4.258, -12.88], [-5.656, 2.26, -12.67], [1.716, 3.77, -12.669], [-2.205, 4.623, -12.665], [-3.061, 1.809, -10.429], [0.021, 1.749, -10.43], [4.58, 4.441, -10.428], [-1.585, 4.463, -10.368], [0.042, 7.138, -10.37], [1.545, 4.391, -10.369], [-4.613, 4.443, -10.35], [-1.538, 0.891, -9.818], [1.565, 6.197, -9.808], [-0.032, 3.541, -9.807], [-1.532, 6.254, -9.808], [-3.086, 3.55, -9.715], [-6.151, 3.566, -9.715], [3.087, 3.548, -9.714], [-1.538, 0.89, -7.891], [1.549, 6.213, -7.884], [-1.539, 6.23, -7.884], [-0.009, 3.549, -7.884], [-3.083, 3.55, -7.84], [3.084, 3.552, -7.84], [-6.154, 3.562, -7.841], [0.0, 5.331, -7.278], [6.147, 5.333, -7.255], [3.083, 5.336, -7.254], [-1.537, 2.659, -7.255], [-3.066, 5.331, -7.244], [-4.62, 2.657, -7.244], [1.533, 2.675, -7.244], [-4.616, 2.66, -5.345], [-3.07, 5.33, -5.345], [-1.536, 2.662, -5.351], [0.001, 5.33, -5.361], [-0.003, 0.002, -5.351], [1.536, 2.67, -5.345], [3.08, 5.332, -5.351], [-6.155, 3.554, -4.723], [3.079, 3.554, -4.723], [-3.076, 3.551, -4.723], [-1.533, 6.219, -4.724], [-1.538, 0.889, -4.721], [-0.003, 3.556, -4.724], [1.538, 6.213, -4.724], [-6.153, 3.553, -2.831], [3.077, 3.553, -2.831], [-3.077, 3.553, -2.831], [-1.538, 6.217, -2.831], [-1.538, 0.888, -2.831], [0.0, 3.553, -2.831], [1.538, 6.217, -2.831], [0.0, 1.776, -2.204], [1.538, 4.441, -2.204], [-4.615, 4.441, -2.204], [4.615, 4.441, -2.204], [-3.077, 1.776, -2.204], [-1.538, 4.441, -2.204], [0.0, 7.105, -2.204], [0.0, 1.776, -0.317], [1.538, 4.441, -0.317], [-4.615, 4.441, -0.317], [4.615, 4.441, -0.317], [-3.077, 1.776, -0.317], [-1.538, 4.441, -0.317], [0.0, 7.105, -0.317], [-4.615, 2.664, 0.307], [-3.077, 5.329, 0.307], [-1.538, 2.664, 0.307], [0.0, 5.329, 0.307], [0.0, 0.0, 0.307], [1.538, 2.664, 0.307], [3.077, 5.329, 0.307], [-4.615, 2.664, 2.2], [-3.077, 5.329, 2.2], [-1.538, 2.664, 2.2], [0.0, 5.329, 2.2], [0.0, 0.0, 2.2], [1.538, 2.664, 2.2], [3.077, 5.329, 2.2], [0.0, 1.776, 2.831], [1.538, 4.441, 2.831], [-4.615, 4.441, 2.831], [4.615, 4.441, 2.831], [-3.077, 1.776, 2.831], [-1.538, 4.441, 2.831], [0.0, 7.105, 2.831], [-0.0, 1.774, 4.728], [1.537, 4.441, 4.726], [-4.616, 4.439, 4.727], [4.616, 4.44, 4.727], [-3.078, 1.772, 4.726], [-1.538, 4.437, 4.727], [0.002, 7.103, 4.726], [-6.154, 3.549, 5.349], [3.074, 3.554, 5.344], [-3.079, 3.546, 5.343], [-1.534, 6.215, 5.344], [-1.54, 0.886, 5.349], [0.001, 3.551, 5.349], [1.538, 6.215, 5.353], [-3.08, 3.541, 7.241], [3.071, 3.555, 7.241], [-1.531, 6.215, 7.241], [-6.157, 3.544, 7.251], [0.005, 3.549, 7.251], [-1.542, 0.89, 7.251], [1.538, 6.213, 7.26], [-3.077, 5.325, 7.809], [-1.534, 2.667, 7.853], [1.542, 2.653, 7.853], [-0.009, -0.004, 7.853], [0.005, 5.323, 7.868], [-4.62, 2.657, 7.869], [3.075, 5.33, 7.868], [-3.077, 5.326, 9.692], [-1.525, 2.706, 9.773], [1.571, 2.627, 9.773], [6.107, 5.313, 9.774], [-0.015, 5.303, 9.796], [-4.626, 2.685, 9.797], [3.103, 5.323, 9.797], [-3.081, 3.577, 10.382], [3.103, 3.538, 10.382], [-1.561, 6.196, 10.383], [-6.187, 3.524, 10.421], [0.038, 3.532, 10.421], [-1.543, 0.926, 10.422], [1.538, 6.213, 10.47], [1.626, 4.321, 12.191], [-0.143, 7.085, 12.192], [-3.016, 1.909, 12.193], [0.004, 1.772, 12.259], [-3.077, 5.328, 12.35], [5.335, 4.883, 14.372], [-1.51, 3.587, 14.374], [2.329, 2.171, 14.374], [1.54, 6.211, 14.525], [-6.201, 2.662, 15.475], [-2.282, 1.364, 15.478], [0.787, 3.95, 15.478], [-3.077, 5.323, 15.5], [1.535, 6.211, 17.552], [5.373, 4.891, 17.522], [-1.523, 3.548, 17.524], [2.298, 2.197, 17.523], [-0.774, 5.767, 19.414], [3.075, 4.424, 19.412], [-3.839, 3.103, 19.414], [-0.002, 1.766, 19.421], [-3.076, 5.322, 20.423], [0.769, 3.988, 20.421], [-6.148, 2.656, 20.418], [-2.311, 1.316, 20.421], [2.31, 2.204, 22.338], [-1.54, 3.537, 22.318], [5.39, 4.878, 22.339], [1.532, 6.203, 22.339], [-0.777, 5.782, 24.372], [3.076, 4.426, 24.358], [-3.866, 3.076, 24.371], [0.024, 1.755, 24.373], [2.346, 2.246, 25.491], [-1.542, 3.536, 25.402], [5.326, 4.884, 25.491], [1.551, 6.146, 25.489]]}, "structure_relaxed_in_r2scan": {"lattice_angstrom": [[6.153, 5.329, 0.0], [-7.692, 2.664, 0.0], [-0.016, 2.637, 42.678]], "species": ["Ca", "Ca", "Ca", "Ca", "Ge", "Ge", "Ge", "Ge", "Ge", "Ge", "Ge", "Si", "Si", "Si", "Si", "Si", "Si", "Si", "C", "C", "C", "C", "C", "C", "C", "Si", "Si", "Si", "Si", "Si", "Si", "Si", "C", "C", "C", "C", "C", "C", "C", "Si", "Si", "Si", "Si", "Si", "Si", "Si", "C", "C", "C", "C", "C", "C", "C", "Si", "Si", "Si", "Si", "Si", "Si", "Si", "C", "C", "C", "C", "C", "C", "C", "Si", "Si", "Si", "Si", "Si", "Si", "Si", "C", "C", "C", "C", "C", "C", "C", "Si", "Si", "Si", "Si", "Si", "Si", "Si", "C", "C", "C", "C", "C", "C", "C", "Si", "Si", "Si", "Si", "Si", "Si", "Si", "C", "C", "C", "C", "C", "C", "C", "Si", "Si", "Si", "Si", "Si", "Si", "Si", "C", "C", "C", "C", "C", "C", "C", "Si", "Si", "Si", "Si", "Si", "Si", "Si", "C", "C", "C", "C", "C", "C", "C", "Ca", "Ca", "Ca", "Ca", "Ca", "Ge", "Ge", "Ge", "Ge", "Ge", "Ge", "Ge", "Ge", "Ca", "Ca", "Ca", "Ca", "Ge", "Ge", "Ge", "Ge", "Ge", "Ge", "Ge", "Ge", "Ca", "Ca", "Ca", "Ca", "Ge", "Ge", "Ge", "Ge", "Ge", "Ge", "Ge", "Ge"], "cartesian_positions_angstrom": [[2.422, 5.715, -15.165], [-0.871, 3.081, -15.16], [-1.516, 7.235, -15.169], [-4.629, 4.442, -14.753], [0.025, 5.36, -13.692], [-3.039, 2.201, -12.9], [0.345, 1.567, -12.876], [4.277, 4.241, -12.888], [-5.653, 2.304, -12.673], [1.718, 3.814, -12.689], [-2.171, 4.626, -12.666], [-3.061, 1.803, -10.435], [0.014, 1.748, -10.419], [4.586, 4.436, -10.428], [-1.581, 4.459, -10.372], [0.033, 7.133, -10.382], [1.541, 4.398, -10.384], [-4.626, 4.43, -10.303], [-1.542, 0.884, -9.812], [1.562, 6.201, -9.809], [-0.028, 3.539, -9.802], [-1.537, 6.246, -9.801], [-3.088, 3.544, -9.729], [-6.162, 3.556, -9.712], [3.081, 3.543, -9.733], [-1.54, 0.886, -7.889], [1.547, 6.209, -7.888], [-1.541, 6.229, -7.884], [-0.012, 3.546, -7.884], [-3.087, 3.546, -7.843], [3.081, 3.545, -7.845], [-6.158, 3.557, -7.835], [-0.002, 5.328, -7.279], [6.144, 5.33, -7.25], [3.081, 5.328, -7.258], [-1.542, 2.657, -7.256], [-3.07, 5.327, -7.248], [-4.621, 2.653, -7.246], [1.531, 2.671, -7.246], [-4.617, 2.658, -5.346], [-3.072, 5.329, -5.347], [-1.538, 2.66, -5.35], [-0.0, 5.328, -5.361], [-0.005, -0.001, -5.348], [1.534, 2.668, -5.346], [3.077, 5.331, -5.351], [-6.155, 3.552, -4.73], [3.077, 3.553, -4.731], [-3.078, 3.551, -4.731], [-1.535, 6.217, -4.73], [-1.54, 0.887, -4.727], [-0.003, 3.555, -4.731], [1.536, 6.213, -4.73], [-6.153, 3.553, -2.831], [3.077, 3.553, -2.831], [-3.077, 3.553, -2.831], [-1.538, 6.217, -2.831], [-1.538, 0.888, -2.831], [0.0, 3.553, -2.831], [1.538, 6.217, -2.831], [0.0, 1.776, -2.204], [1.538, 4.441, -2.204], [-4.615, 4.441, -2.204], [4.615, 4.441, -2.204], [-3.077, 1.776, -2.204], [-1.538, 4.441, -2.204], [0.0, 7.105, -2.204], [0.0, 1.776, -0.317], [1.538, 4.441, -0.317], [-4.615, 4.441, -0.317], [4.615, 4.441, -0.317], [-3.077, 1.776, -0.317], [-1.538, 4.441, -0.317], [0.0, 7.105, -0.317], [-4.615, 2.664, 0.307], [-3.077, 5.329, 0.307], [-1.538, 2.664, 0.307], [0.0, 5.329, 0.307], [0.0, 0.0, 0.307], [1.538, 2.664, 0.307], [3.077, 5.329, 0.307], [-4.615, 2.664, 2.2], [-3.077, 5.329, 2.2], [-1.538, 2.664, 2.2], [0.0, 5.329, 2.2], [0.0, 0.0, 2.2], [1.538, 2.664, 2.2], [3.077, 5.329, 2.2], [0.0, 1.776, 2.831], [1.538, 4.441, 2.831], [-4.615, 4.441, 2.831], [4.615, 4.441, 2.831], [-3.077, 1.776, 2.831], [-1.538, 4.441, 2.831], [0.0, 7.105, 2.831], [0.0, 1.774, 4.728], [1.537, 4.442, 4.725], [-4.617, 4.439, 4.726], [4.616, 4.44, 4.726], [-3.078, 1.772, 4.725], [-1.538, 4.438, 4.726], [0.003, 7.103, 4.725], [-6.153, 3.549, 5.344], [3.074, 3.554, 5.338], [-3.079, 3.547, 5.338], [-1.534, 6.216, 5.338], [-1.54, 0.887, 5.345], [0.001, 3.552, 5.344], [1.538, 6.215, 5.35], [-3.08, 3.541, 7.231], [3.071, 3.555, 7.231], [-1.53, 6.214, 7.231], [-6.156, 3.544, 7.242], [0.005, 3.549, 7.242], [-1.541, 0.889, 7.243], [1.538, 6.213, 7.251], [-3.076, 5.325, 7.805], [-1.536, 2.667, 7.849], [1.542, 2.655, 7.848], [-0.007, -0.005, 7.848], [0.005, 5.323, 7.864], [-4.619, 2.657, 7.864], [3.076, 5.33, 7.864], [-3.076, 5.326, 9.671], [-1.528, 2.709, 9.755], [1.575, 2.63, 9.754], [6.108, 5.31, 9.754], [-0.02, 5.302, 9.778], [-4.624, 2.692, 9.776], [3.108, 5.319, 9.777], [-3.08, 3.581, 10.386], [3.107, 3.536, 10.386], [-1.563, 6.194, 10.386], [-6.183, 3.527, 10.414], [0.035, 3.533, 10.415], [-1.542, 0.92, 10.415], [1.539, 6.213, 10.463], [1.618, 4.337, 12.125], [-0.119, 7.088, 12.122], [-3.028, 1.886, 12.122], [-0.001, 1.772, 12.156], [-3.072, 5.326, 12.3], [5.352, 4.888, 14.395], [-1.519, 3.573, 14.396], [2.318, 2.188, 14.399], [1.543, 6.203, 14.535], [-6.178, 2.662, 15.485], [-2.278, 1.348, 15.496], [0.775, 3.96, 15.499], [-3.076, 5.329, 15.504], [1.527, 6.206, 17.552], [5.369, 4.884, 17.519], [-1.538, 3.544, 17.52], [2.289, 2.199, 17.52], [-0.77, 5.765, 19.445], [3.079, 4.428, 19.444], [-3.843, 3.101, 19.442], [-0.0, 1.767, 19.45], [-3.076, 5.319, 20.456], [0.772, 3.987, 20.457], [-6.153, 2.655, 20.46], [-2.311, 1.321, 20.459], [2.322, 2.21, 22.38], [-1.527, 3.543, 22.363], [5.389, 4.88, 22.386], [1.544, 6.202, 22.38], [-0.778, 5.79, 24.425], [3.066, 4.424, 24.375], [-3.873, 3.077, 24.417], [0.023, 1.753, 24.424], [2.347, 2.256, 25.532], [-1.541, 3.542, 25.435], [5.308, 4.881, 25.536], [1.558, 6.141, 25.532]]}}], "notes_on_the_results": {"notes": ["at hole barriers under 0.48 eV the Fermi level is inside r²SCAN's own valence band, whose holes may hold the barrier up", "the search could add or remove atoms at the chemical potentials given, as if from a reservoir, and the interface energy includes what that gained; had the two crystals been their only source, with pure elements left over, the same cells would give 1.64 J/m², or less if those elements reacted in turn"]}, "run_times": ["structure search with the learned potential PET-MAD (174 atoms): 863 s on 16 vCPUs (AMD EPYC).", "r²SCAN relaxation in our DFT code (174 atoms): 194 s on 16 vCPUs (AMD EPYC).", "r²SCAN single point in our DFT code (174 atoms): 763 s on 16 vCPUs (Intel Xeon)."]}